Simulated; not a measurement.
{"formula": "AgCd2GaSe2S2", "space_group": "Cm", "property": "piezoelectric response", "method": {"name": "r²SCAN+rVV10, from the Berry phases and stresses of strained cells, the Born charges and the vibrations at Γ, at 0 K, with the response to a field in r²SCAN", "program": "dft", "known_error": "In our tests of r²SCAN on three crystals like wurtzite, d₃₃ was 2 to 20% from the measured one, and a soft crystal's coefficients, or those whose electrons' and atoms' parts largely cancel, can be much further off."}, "notes": ["The coefficients are the independent ones of one domain, in Voigt's notation, with x along a and y in the plane of a and b. e is for a held strain, and d for a free crystal.", "The remaining notes are on the crystal's structure and ground state.", "r²SCAN+rVV10 puts Cu's and Ag's filled d levels too high, so such a compound's gap is typically 0.6 to 1.1 eV too narrow, and can close."], "caution": "The crystal's structure or ground state is in some doubt; see the notes after the results.", "values": {"largest_longitudinal_e_C_per_m2": 0.33, "largest_longitudinal_d_pC_per_N": 11.0, "largest_shear_d_pC_per_N": 20.7, "size_of_hydrostatic_d_pC_per_N": 3.0, "largest_longitudinal_g_mV_m_per_N": 109, "largest_thickness_coupling_k2_percent": 1.6, "largest_shear_thickness_coupling_k2_percent": 4.5, "largest_clamped_film_e31f_C_per_m2": 0.42, "largest_harvesting_figure_GPa": 1.9, "e_C_per_m2": {"e11": 0.08, "e12": 0.22, "e13": 0.0, "e15": -0.16, "e24": -0.07, "e26": 0.23, "e31": -0.25, "e32": -0.14, "e33": 0.26, "e35": -0.07}, "d_pC_per_N": {"d11": 3.3, "d12": 3.5, "d13": -4.3, "d15": -11.1, "d24": -2.6, "d26": 19.2, "d31": -7.0, "d32": -4.7, "d33": 10.1, "d35": 0.0}, "elastic_constants_GPa": {"C11": 75.2, "C12": 35.5, "C13": 43.8, "C22": 73.8, "C23": 45.1, "C33": 76.9, "C44": 16.3, "C55": 17.6, "C66": 11.5, "C15": 9.9, "C25": -2.8, "C35": -1.9, "C46": -1.7}}, "structure": {"cell": {"a": 14.988, "b": 4.046, "c": 7.223, "beta": 115.86}, "sites": [["Ag", "2a", 0, 0, 0], ["Cd", "2a", 0.2117, 0, 0.882], ["Cd", "2a", 0.7344, 0, 0.4397], ["Ga", "2a", 0.4801, 0, 0.4591], ["Se", "2a", 0.3009, 0, 0.2993], ["Se", "2a", 0.8032, 0, 0.8294], ["S", "2a", 0.024, 0, 0.6654], ["S", "2a", 0.5487, 0, 0.2384]], "relaxed_in": "r²SCAN+rVV10", "starting_structure": "a calculated one from the Alexandria database"}, "ground_state": {"method": "r²SCAN+rVV10", "program": "dft", "energy_above_hull_meV_per_atom": 84, "magnetic_order": "none"}, "notes_on_the_results": {"notes": ["The longitudinal e is largest in size along (x, y, z) = (−0.63, 0.73, 0.27), at −0.33 C/m². Of that, +0.23 comes from the electrons with the atoms held, and −0.56 from the atoms' shifts.", "A plate's most nearly longitudinal thickness vibration has a coupling k² of up to 1.6%, with the plate's normal along (x, y, z) = (−0.68, −0.68, 0.25). Along it, the static permittivity with the cell held is 10.9, and the stiffness against stretching is 67 GPa. A shear thickness vibration's k² is up to 4.5%, with the normal along (x, y, z) = (−0.57, 0.00, 0.82). Its motion is along (x, y, z) = (0.87, 0.00, 0.49), with an e of 0.22 C/m² in size and a stiffness at zero field of 11.9 GPa. The static permittivity along that normal is 10.2.", "In a film that its substrate holds in the plane, the transverse coefficient e₃₁,f, which is the charge on its faces for a stretch in the plane, is up to 0.42 C/m² in size, with the film's normal along (x, y, z) = (−0.20, 0.00, 0.98). With that normal, e₃₁,f is −0.42 C/m² for a stretch along (x, y, z) = (0.98, 0.00, 0.20), against −0.32 for one across that. Of the −0.42, +0.58 comes from the electrons with the atoms held, and −1.00 from the atoms' shifts. The harvesting figure e₃₁,f²/ε is up to 1.9 GPa, with the normal along (x, y, z) = (−0.20, 0.00, 0.98), where the film's relative permittivity is 10.6.", "In size, the largest longitudinal d is 11.0 pC/N, along (x, y, z) = (−0.65, 0.72, 0.25). The largest voltage coefficient g of a plate with electrodes on its faces, which is d over the free crystal's permittivity, both along its normal, is 109 mV m/N, along (x, y, z) = (−0.68, −0.68, 0.25). The largest shear coefficient of any cut is 20.7 pC/N in size, with the field along (x, y, z) = (−0.45, −0.45, 0.77), and the shear in a plane that contains the field. The hydrostatic coefficient, which is the polarisation that an equal pressure on all sides gives, is 3.0 pC/N in size.", "The remaining notes are on the crystal's structure and ground state.", "Learned potentials relaxed some other structures of this formula and put them higher, and DFT didn't calculate them, so one may still be lower."]}, "run_times": {"this_property": ["r²SCAN+rVV10 finite-difference Γ-point phonons with their ground state (8 atoms, 200 k-points): 2.6 min on 16 vCPUs (AMD EPYC).", "r²SCAN DFPT permittivity and Born charges with their ground state (8 atoms, 200 k-points, further k-points of its own for the field's response): 3.3 min on 16 vCPUs (Intel Xeon).", "r²SCAN+rVV10 single point with Berry-phase polarisation, 9 runs (8 atoms, 847 k-points): 52 s to 2.1 min each on 16 vCPUs (AMD EPYC), summing to 13 min.", "Together these used 4.9 vCPU-hours."]}}